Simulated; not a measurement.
{"formula": "RhSiTe3", "space_group": "R-3", "property": "relaxed structure and formation energy", "method": {"name": "r²SCAN+rVV10", "program": "dft", "known_error": "On layered crystals in our tests, it missed measured formation enthalpies by 0.08 eV per atom and volumes by 1.9% on average. Its competing phases and elements may have used any of our builds. Put on one zero, their energies agreed within 0.13 meV per atom in nine of ten, but about one magnetic run in fifty ended in another state."}, "notes": ["A learned potential took the relaxation's first steps, and DFT finished it. No distortion of lower symmetry was looked for, except any that an order of spins or orbitals brings, so the crystal may be unstable against one.", "The values with spin–orbit coupling rest on a further run, with no atom moved. All the others leave it out.", "The hull is built from a list of measured and predicted phases of these elements, in the same method. Most of those were relaxed by a learned potential and then loosely by DFT, which in a few left the potential's cell as it was.", "In our tests the cohesive energies of 22 transition metals missed by 0.4 eV per atom on average, and a compound carries its elements' errors in proportion.", "The formation energy is relative to fcc Rh, diamond Si and trigonal Te.", "Our list of phases has no other structure of this formula, so none was compared.", "Without spin–orbit coupling, a narrow gap in r²SCAN+rVV10 of a compound of Sb, Te, Hg or Tl can be too wide as well as too narrow.", "With spin–orbit coupling a gap in r²SCAN+rVV10 is usually too narrow, so it needn't be nearer the real one than the gap without."], "caution": "Some of these results are doubtful; see the notes after them.", "structure": {"cell": {"a": 6.754, "c": 20.093}, "sites": [["Rh", "6c", 0, 0, 0.1654], ["Si", "6c", 0, 0, 0.4435], ["Te", "18f", 0.0039, 0.3718, 0.4196]], "relaxed_in": "r²SCAN+rVV10", "before_relaxation": {"source": "a calculated one from the Alexandria database", "space_group": "R-3", "cell": {"a": 6.795, "c": 21.602}, "sites": [["Rh", "6c", 0, 0, 0.166], ["Si", "6c", 0, 0, 0.4472], ["Te", "18f", 0.002, 0.3723, 0.4245]]}}, "values": {"formation_energy_eV_per_atom": -0.316, "energy_above_hull_meV_per_atom": 31, "cohesive_energy_eV_per_atom": 3.95, "band_gap_eV": 0.53, "gap_is_direct": false, "least_direct_gap_eV": 0.87, "density_g_per_cm3": 6.45, "volume_Å3_per_atom": 26.46, "magnetic_order": "none", "formation_energy_with_spin_orbit_eV_per_atom": -0.307, "band_gap_with_spin_orbit_eV": 0.31, "least_direct_gap_with_spin_orbit_eV": 0.81, "dimensions_of_bonding": 2, "is_polar": false, "nearest_neighbours_Å": {"Si–Si": 2.27, "Si–Te": 2.54, "Rh–Te": 2.68}, "neighbours": {"Rh": "6 Te at 2.68 Å [RhTe₆ octahedron, angles 86 to 99°]", "Si": "1 Si at 2.27 Å and 3 Te at 2.54 Å [SiTe₃, with angles of 117°]", "Te": "1 Si at 2.54 Å and 2 Rh at 2.68 Å"}, "shortest_distances_of_other_pairs_Å": {"Rh–Rh": 3.9}, "lowest_mixture_of_other_formulas": [{"formula": "Rh3Te8", "space_group": "R-3", "share_of_atoms": 0.4, "formation_energy_eV_per_atom": -0.411, "structure_is_from": "the Materials Project"}, {"formula": "SiTe2", "space_group": "P2_1/c", "share_of_atoms": 0.327, "formation_energy_eV_per_atom": -0.082, "structure_is_by_analogy": true}, {"formula": "RhSiTe", "space_group": "Pbca", "share_of_atoms": 0.273, "formation_energy_eV_per_atom": -0.573, "structure_is_by_analogy": true}], "energy_above_that_mixture_meV_per_atom": 31}, "notes_on_the_results": {"notes": ["With a gap as narrow as this crystal's, r²SCAN+rVV10 can put the wrong valley lowest, as it does in Ge.", "Through its 6 Te, Rh shares edges with 3 Rh, and corners with 6 Si. Through its 3 Te, Si shares corners with 6 Rh.", "The strongest bonds, judged by their lengths, form layers, and the shortest contact between those is Te–Te at 4.08 Å.", "No moments survive from a start with parallel spins.", "The band gap is indirect, from a point near k = (0.12, 0, 0) to a point near k = (0.18, 0.23, 1.19). The least direct gap lies at a point near k = (0.2, 0.18, 0.92). Here k is in the reciprocal axes of the conventional cell."]}, "run_times": {"relaxation_and_ground_state": ["The learned potential PET-MAD, first guess at the structure, which DFT may not use (10 atoms): 10 s on 4 vCPUs (AMD EPYC).", "r²SCAN+rVV10 single point, 3 runs (10 atoms): from 8 s (4×4×4 k-mesh) to 17 s (200 k-points) on 4 vCPUs (AMD EPYC), summing to 37 s.", "r²SCAN+rVV10 relaxation, 2 runs (10 atoms): 11 s (196 k-points, 5 steps) and 15 s (81 k-points, 7 steps) on 16 vCPUs (AMD EPYC).", "r²SCAN+rVV10 single point with band energies, 3 runs (10 atoms, 98 k-points): from 7 s (bands at 60 k-points) to 10 s (bands at 91 k-points) on 16 vCPUs (AMD EPYC), summing to 25 s.", "r²SCAN+rVV10 single point with band energies, 2 runs (10 atoms, 98 k-points, bands at 15 k-points): 11 to 13 s each on 4 vCPUs (AMD EPYC).", "r²SCAN+rVV10+SOC single point with band energies, 2 runs (10 atoms, 4×4×4 k-mesh): 13 s (bands at 12 k-points) and 19 s (with a search for the band edges over many further k-points) on 16 vCPUs (AMD EPYC).", "Together these used 27 vCPU-minutes."]}}